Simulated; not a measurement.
{"material": "amorphous SiO₂/largely crystalline HfO₂ with an oxide layer of 50% Pa and 50% Ti, at 3.6×10¹⁴ cations/cm²", "family": "thinner and thicker dipole layers between amorphous silica and largely crystalline hafnia", "design": {"dopant": "Pa", "codopant": "Ti", "share": 50, "cations": 4}, "added_cations_1e14_per_cm2": {"Pa": 1.81, "Ti": 1.81}, "method": "Learned potentials made this structure. NEP89 quenched the two films, and PET-MAD relaxed them, and then, with every mass set to 25 u, melted the middle of the stack at 5000 K, held it at 3200 K for 4.5 ps, cooled it to 1400 K in 9 ps and then to 100 K, and relaxed it. r²SCAN at 500 eV (PAW, Γ point, dipole correction) then relaxed it for up to 12 steps, towards 0.12 eV/Å. Atoms tagged 0 stayed where the potentials put them, and those tagged 2 moved as one body. The undoped stacks' and crystalline oxides' values were calculated beforehand in the DFT code, with the same PAW files. A threshold shift is the vacuum step of a blank, which is the same stack with a layer of HfO₂, less this stack's. The blank's layer has as many cations as this one. What HSE06 adds to the blank is taken from a blank with eight. No cell was tested for whether bonds still join the silica to the hafnia.", "check_against_measurements": "At this dose the method failed its check. With La, Al and Y, mean shifts from the blank were 0.165 V off, where predicting no shift gives 0.166, though the three came out in the measured order. From the stack with no layer, which wasn't the check's zero, they were 0.05 V off. The measured values were interpolated or scaled from other doses, and the other elements and quantities are unchecked at this one. No measured shift was compared for Pa. Measured with Ti alone, in other stacks: about +0.25 V for 1 nm of its oxide (Maeng et al., Applied Physics Letters 96, 082905, 2010).", "limits": "There is no silicon channel, gate metal or fixed charge, and the layer was put at the interface by hand. The potentials have no explicit long-range electrostatics. PET-MAD's energies favour large dipoles more than r²SCAN's do, so it probably exaggerates differences between layers. The slab's free faces can set its gap. The melt's height is fixed by an assumed volume for each oxide, which the added thickness mostly repeats.", "note": "This is one small glass. Its step scatters from glass to glass by 0.6 to 1.2 V, depending on the layer, so only the mean of many is a prediction. A state's shares are as the DFT code divides it among the atoms, and another division would give other shares.", "zero_of_the_shifts": "The blank only adds HfO₂ to HfO₂, which should shift nothing, yet its vacuum step lies 0.21 ± 0.05 V from that of the stack with no layer, for an unknown cause. So the zero of these shifts is unsure by about that much, and those from the blank were mostly more negative than the measured ones. This layer's mean shift is negative from the blank and positive from the stack with no layer, so the calculation doesn't show which way it moves a threshold.", "threshold_shift_of_all_cells_V": {"mean": -0.113, "standard_error": 0.058, "cells": 128, "mean_from_the_stack_with_no_layer": 0.1}, "r2SCAN": {"vacuum_step_hafnia_less_silica_eV": -1.098, "slab_gap_eV": 3.417, "highest_filled_state_shares": {"Si": 0.02, "O": 0.95, "Hf": 0.02, "Pa": 0.01, "Ti": 0.0}, "lowest_empty_state_shares": {"Si": 0.0, "O": 0.09, "Hf": 0.01, "Pa": 0.9, "Ti": 0.0}, "threshold_shift_V": -0.595, "largest_force_left_eV_per_angstrom": 0.1, "dopants": {"Pa": {"effective_coordination_number": 5.4, "oxygen_bond_angstrom": 2.169, "share_of_its_oxygens_on_Si": 0.18, "share_of_its_oxygens_on_Hf": 0.82}, "Ti": {"effective_coordination_number": 4.1, "oxygen_bond_angstrom": 1.848, "share_of_its_oxygens_on_Si": 0.33, "share_of_its_oxygens_on_Hf": 0.78}}, "Si_O_Si_bridges": 42, "oxygens_on_one_Si": 12, "O_O_bonds": 0}, "structure_from_the_learned_potentials": {"cell_angstrom": [10.5, 10.5, 28.0], "elements": "Si Si O O O Si O Si Si O O Si O O Si O O O O O O Si O O Si Si Si Si O O O Si O O O O Si O Si O O O O O Si O O O Si O O Si O Si O O Si O O O Si O Si O O O O O Si O Si O Hf O Hf O O O O O O O O O Hf Hf Hf Hf O O O O O O O Hf Hf Hf O O O O O Hf Hf O O O O Hf O Hf O O O Hf O Hf Hf O Hf O O Hf O O O O Hf Hf Hf O Hf O O O O O Hf O Hf O O O O O O Pa O O O O Pa O Ti O Ti", "tags": "1101001110111000010010110100001001100010000000110111110001011111001110111111111111212121212221121122212222212222121221221212122121211121211112221111111111111", "positions_angstrom": [[9.146, 6.249, 11.932], [5.708, 7.522, 9.531], [6.332, 1.3, 5.234], [7.874, 3.021, 14.198], [5.314, 8.679, 8.441], [4.929, 1.329, 6.088], [4.318, 2.14, 11.154], [8.268, 3.678, 10.623], [2.267, 8.883, 12.614], [9.841, 3.925, 6.961], [5.613, 3.336, 12.944], [5.788, 2.17, 11.829], [9.735, 3.111, 11.071], [1.359, 10.039, 5.48], [8.41, 9.022, 7.428], [3.289, 8.158, 5.661], [5.456, 6.79, 6.457], [8.145, 5.046, 11.506], [3.045, 9.826, 7.674], [9.927, 9.384, 6.999], [4.521, 6.585, 10.053], [8.284, 3.799, 7.423], [1.895, 1.765, 10.838], [5.878, 4.338, 15.447], [10.483, 0.13, 6.126], [9.572, 7.303, 14.858], [7.74, 1.018, 6.008], [6.879, 6.454, 7.152], [4.402, 2.863, 6.168], [0.426, 1.409, 6.996], [10.168, 0.682, 10.824], [3.821, 6.833, 6.44], [3.861, 0.31, 5.397], [9.96, 1.196, 13.825], [0.999, 5.06, 17.874], [8.003, 7.577, 6.823], [0.567, 2.962, 7.387], [3.082, 6.84, 7.918], [0.358, 2.114, 10.402], [7.867, 2.301, 6.995], [8.279, 9.181, 9.02], [9.19, 0.723, 5.255], [6.716, 6.516, 8.771], [3.444, 5.372, 5.813], [4.472, 10.071, 8.447], [1.948, 3.514, 6.813], [8.576, 3.88, 16.592], [3.963, 10.489, 9.894], [2.856, 9.693, 6.043], [0.484, 6.473, 14.803], [7.058, 2.641, 10.923], [3.43, 5.795, 9.126], [6.477, 8.304, 10.75], [6.271, 3.166, 14.398], [8.104, 3.951, 9.014], [0.556, 2.949, 9.005], [3.469, 4.04, 6.763], [9.789, 8.902, 14.979], [7.447, 10.14, 6.79], [8.844, 6.846, 13.425], [1.403, 5.211, 14.347], [3.08, 10.252, 12.193], [1.762, 6.136, 11.58], [0.184, 5.837, 11.723], [3.98, 4.497, 8.268], [5.157, 0.792, 7.621], [2.273, 5.428, 10.194], [8.267, 9.587, 11.866], [3.27, 0.915, 11.042], [7.414, 4.981, 6.727], [8.091, 8.665, 10.532], [8.985, 7.375, 10.768], [7.57, 7.022, 18.098], [0.502, 2.734, 16.886], [7.518, 0.806, 18.823], [2.332, 2.72, 18.989], [7.604, 9.448, 17.352], [5.702, 0.062, 18.757], [7.296, 1.709, 17.075], [3.909, 0.038, 16.929], [9.203, 5.641, 18.668], [9.467, 0.218, 18.604], [2.415, 9.635, 22.758], [6.002, 7.892, 19.141], [2.413, 2.951, 21.232], [2.336, 9.341, 17.435], [5.912, 8.2, 21.238], [9.63, 9.246, 16.993], [4.163, 6.796, 20.752], [9.509, 2.764, 19.107], [9.415, 9.631, 22.762], [7.663, 9.318, 20.945], [2.412, 1.574, 22.704], [9.348, 8.08, 18.953], [5.984, 2.606, 19.14], [4.165, 0.285, 22.329], [0.654, 1.356, 18.535], [2.614, 3.915, 17.238], [2.414, 6.825, 22.707], [0.664, 9.318, 20.942], [0.666, 6.797, 20.751], [4.985, 9.386, 14.578], [0.663, 4.068, 20.939], [5.913, 2.951, 21.232], [7.664, 0.284, 22.33], [2.411, 4.383, 22.758], [7.662, 6.798, 20.751], [3.781, 5.181, 18.102], [4.162, 1.547, 20.748], [7.664, 5.534, 22.331], [0.666, 1.546, 20.746], [9.414, 2.95, 21.232], [6.532, 5.333, 18.233], [5.915, 4.379, 22.761], [4.314, 2.737, 17.191], [4.163, 5.535, 22.333], [7.665, 1.546, 20.747], [9.615, 2.768, 15.031], [0.664, 5.534, 22.33], [9.414, 6.821, 22.705], [6.376, 9.364, 13.046], [4.164, 4.069, 20.944], [2.492, 7.868, 19.063], [9.414, 8.2, 21.236], [5.999, 0.639, 12.299], [4.167, 9.321, 20.941], [9.414, 1.57, 22.7], [2.343, 0.162, 18.968], [2.415, 8.201, 21.235], [4.132, 1.31, 18.655], [0.664, 0.285, 22.328], [7.437, 10.021, 14.517], [4.37, 6.976, 18.424], [0.349, 3.985, 14.19], [5.913, 9.629, 22.766], [5.803, 7.352, 13.357], [9.414, 4.381, 22.759], [3.444, 7.753, 16.706], [6.281, 3.622, 17.329], [5.672, 1.763, 15.0], [0.47, 6.792, 18.691], [5.915, 1.569, 22.699], [7.664, 4.069, 20.942], [5.911, 6.82, 22.707], [2.3, 5.487, 12.983], [0.747, 8.016, 17.175], [2.548, 4.871, 15.442], [6.028, 10.486, 16.068], [2.202, 7.697, 11.473], [8.764, 7.096, 16.302], [0.786, 0.042, 16.886], [0.717, 9.357, 12.724], [4.543, 7.163, 14.913], [2.859, 8.149, 13.919], [9.876, 10.497, 12.525], [5.86, 7.246, 16.602], [9.788, 4.091, 17.884]]}, "structure_after_r2SCAN": {"cell_angstrom": [10.5, 10.5, 28.0], "elements": "Si Si O O O Si O Si Si O O Si O O Si O O O O O O Si O O Si Si Si Si O O O Si O O O O Si O Si O O O O O Si O O O Si O O Si O Si O O Si O O O Si O Si O O O O O Si O Si O Hf O Hf O O O O O O O O O Hf Hf Hf Hf O O O O O O O Hf Hf Hf O O O O O Hf Hf O O O O Hf O Hf O O O Hf O Hf Hf O Hf O O Hf O O O O Hf Hf Hf O Hf O O O O O Hf O Hf O O O O O O Pa O O O O Pa O Ti O Ti", "tags": "1101001110111000010010110100001001100010000000110111110001011111001110111111111111212121212221121122212222212222121221221212122121211121211112221111111111111", "positions_angstrom": [[9.198, 6.284, 11.908], [5.722, 7.53, 9.533], [6.332, 1.3, 5.234], [8.137, 3.404, 13.986], [5.314, 8.679, 8.441], [4.929, 1.329, 6.088], [4.349, 2.259, 11.111], [8.322, 3.72, 10.618], [2.389, 8.98, 12.55], [9.841, 3.925, 6.961], [5.731, 3.514, 12.818], [5.829, 2.275, 11.765], [9.803, 3.215, 11.071], [1.359, 10.039, 5.48], [8.41, 9.022, 7.428], [3.289, 8.158, 5.661], [5.456, 6.79, 6.457], [8.184, 5.085, 11.506], [3.045, 9.826, 7.674], [9.927, 9.384, 6.999], [4.538, 6.582, 10.054], [8.284, 3.799, 7.423], [1.936, 1.79, 10.783], [6.135, 4.692, 15.238], [10.483, 0.13, 6.126], [9.743, 7.473, 14.731], [7.74, 1.018, 6.008], [6.879, 6.454, 7.152], [4.402, 2.863, 6.168], [0.426, 1.409, 6.996], [10.174, 0.778, 11.038], [3.821, 6.833, 6.44], [3.861, 0.31, 5.397], [10.126, 1.328, 13.928], [1.317, 5.397, 17.656], [8.003, 7.577, 6.823], [0.567, 2.962, 7.387], [3.082, 6.84, 7.918], [0.379, 2.146, 10.442], [7.867, 2.301, 6.995], [8.279, 9.181, 9.02], [9.19, 0.723, 5.255], [6.716, 6.516, 8.771], [3.444, 5.372, 5.813], [4.472, 10.071, 8.447], [1.948, 3.514, 6.813], [8.857, 4.243, 16.428], [4.016, 10.546, 9.886], [2.856, 9.693, 6.043], [0.679, 6.694, 14.636], [7.143, 2.645, 10.895], [3.45, 5.803, 9.11], [6.503, 8.337, 10.731], [6.532, 3.493, 14.207], [8.104, 3.951, 9.014], [0.556, 2.949, 9.005], [3.469, 4.04, 6.763], [9.879, 9.097, 14.755], [7.447, 10.14, 6.79], [8.929, 6.914, 13.396], [1.639, 5.447, 14.216], [3.191, 10.363, 12.182], [1.806, 6.269, 11.481], [0.251, 5.934, 11.723], [3.98, 4.497, 8.268], [5.157, 0.792, 7.621], [2.238, 5.497, 10.117], [8.347, 9.581, 11.837], [3.332, 1.001, 11.009], [7.414, 4.981, 6.727], [8.132, 8.665, 10.521], [9.003, 7.362, 10.71], [7.897, 7.224, 18.016], [0.78, 3.051, 16.715], [7.854, 1.111, 18.609], [2.657, 3.055, 18.769], [7.926, 9.817, 17.12], [6.007, 0.388, 18.4], [7.73, 2.009, 16.85], [4.176, 0.433, 16.661], [9.586, 5.945, 18.572], [9.799, 0.514, 18.432], [2.756, 9.973, 22.531], [6.349, 8.218, 18.944], [2.754, 3.289, 21.006], [2.641, 9.702, 17.176], [6.254, 8.538, 21.011], [9.925, 9.552, 16.811], [4.504, 7.134, 20.525], [9.83, 3.082, 18.897], [9.756, 9.969, 22.536], [8.004, 9.656, 20.719], [2.754, 1.912, 22.478], [9.687, 8.403, 18.723], [6.337, 2.878, 18.899], [4.506, 0.623, 22.103], [0.953, 1.682, 18.32], [2.95, 4.266, 17.068], [2.755, 7.163, 22.481], [1.005, 9.656, 20.716], [1.008, 7.135, 20.524], [5.281, 9.451, 14.588], [1.004, 4.406, 20.713], [6.255, 3.289, 21.006], [8.006, 0.622, 22.104], [2.752, 4.721, 22.532], [8.003, 7.136, 20.525], [4.08, 5.552, 17.925], [4.504, 1.885, 20.522], [8.005, 5.872, 22.104], [1.007, 1.884, 20.52], [9.755, 3.288, 21.005], [6.935, 5.513, 18.133], [6.256, 4.717, 22.535], [4.642, 3.103, 17.002], [4.504, 5.873, 22.107], [8.006, 1.884, 20.521], [9.824, 3.027, 14.928], [1.006, 5.872, 22.104], [9.755, 7.159, 22.479], [6.487, 9.485, 12.925], [4.505, 4.407, 20.718], [2.789, 8.239, 18.846], [9.755, 8.538, 21.01], [5.985, 0.739, 12.231], [4.508, 9.659, 20.714], [9.755, 1.908, 22.474], [2.654, 0.499, 18.723], [2.756, 8.539, 21.009], [4.433, 1.652, 18.419], [1.006, 0.623, 22.102], [7.631, 10.331, 14.266], [4.676, 7.345, 18.251], [0.657, 4.162, 14.128], [6.254, 9.967, 22.54], [5.992, 7.462, 13.26], [9.756, 4.719, 22.533], [3.757, 8.097, 16.542], [6.664, 3.896, 17.102], [6.037, 2.102, 14.914], [0.829, 7.139, 18.467], [6.256, 1.907, 22.473], [8.006, 4.407, 20.716], [6.252, 7.158, 22.481], [2.474, 5.647, 12.822], [1.063, 8.339, 16.917], [2.865, 5.261, 15.278], [6.328, 10.777, 15.896], [2.227, 7.838, 11.364], [9.045, 7.31, 16.217], [1.053, 0.363, 16.648], [0.859, 9.474, 12.737], [4.786, 7.247, 14.837], [3.099, 8.244, 13.793], [9.917, 10.515, 12.74], [6.106, 7.379, 16.534], [10.113, 4.433, 17.701]]}, "run_times": ["melt and quench of 2 cells with the learned potential PET-MAD, 64 runs (157 atoms): 2,881 to 5,072 s each on 4 vCPUs (AMD EPYC, Intel Xeon).", "r²SCAN relaxation, 128 runs (157 atoms): 194 to 1,286 s each on 16 vCPUs (AMD EPYC, Intel Xeon).", "HSE06 single point, 4 runs (157 atoms): 409 to 692 s each on 16 vCPUs (AMD EPYC)."]}